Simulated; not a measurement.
{"material": "amorphous SiO₂/largely crystalline HfO₂ with an oxide layer of Ra", "family": "dipole layers between amorphous silica and largely crystalline hafnia", "design": {"dopant": "Ra", "codopant": null, "share": 50}, "added_cations_1e14_per_cm2": {"Ra": 7.26}, "method": "Learned potentials made this structure. NEP89 quenched the two films, and PET-MAD relaxed them, and then, with every mass set to 25 u, melted the middle of the stack at 5000 K, held it at 3200 K for 4.5 ps, cooled it to 1400 K in 9 ps and then to 100 K, and relaxed it. r²SCAN at 500 eV (PAW, Γ point, dipole correction) then relaxed it for up to 12 steps, towards 0.12 eV/Å. Atoms tagged 0 stayed where the potentials put them, and those tagged 2 moved as one body. The undoped stacks' and crystalline oxides' values were calculated beforehand in the DFT code, with the same PAW files. A threshold shift is the vacuum step of a blank, which is the same stack with a layer of HfO₂, less this stack's.", "check_against_measurements": "This method missed its check: for six elements, differences between mean shifts were 0.32 V off, where 0.25 was allowed and predicting no change gives 0.44. That supports a large change's direction, and not its size. The other quantities are unchecked. No measured shift was compared for Ra.", "limits": "There is no silicon channel, gate metal or fixed charge, and the layer was put at the interface by hand. The potentials have no explicit long-range electrostatics. PET-MAD's energies favour large dipoles more than r²SCAN's do, so it probably exaggerates differences between layers. The slab's free faces can set its gap. The melt's height is fixed by an assumed volume for each oxide, which the added thickness mostly repeats.", "note": "This is one small glass. Its step scatters from glass to glass by 0.6 to 1.2 V, depending on the layer, so only the mean of many is a prediction. A state's shares are as the DFT code divides it among the atoms, and another division would give other shares.", "zero_of_the_shifts": "The blank only adds HfO₂ to HfO₂, which should shift nothing, yet its vacuum step lies 0.26 ± 0.05 V from that of the stack with no layer, for an unknown cause. So the zero of these shifts is unsure by about that much, and those from the blank were mostly more negative than the measured ones.", "threshold_shift_of_all_cells_V": {"mean": -1.057, "standard_error": 0.083, "cells": 127, "mean_from_the_stack_with_no_layer": -0.793}, "r2SCAN": {"vacuum_step_hafnia_less_silica_eV": -0.303, "slab_gap_eV": 3.927, "highest_filled_state_shares": {"O": 0.96, "Si": 0.0, "Hf": 0.03, "Ra": 0.01}, "lowest_empty_state_shares": {"O": 0.65, "Si": 0.17, "Hf": 0.04, "Ra": 0.14}, "threshold_shift_V": -1.246, "largest_force_left_eV_per_angstrom": 0.253, "dopants": {"Ra": {"effective_coordination_number": 6.38, "oxygen_bond_angstrom": 2.831, "share_of_its_oxygens_on_Si": 0.56, "share_of_its_oxygens_on_Hf": 0.67}}, "Si_O_Si_bridges": 41, "oxygens_on_one_Si": 14, "O_O_bonds": 0}, "structure_from_the_learned_potentials": {"cell_angstrom": [10.5, 10.5, 30.0], "elements": "O O Si O O O O O O O Si O O O Si Si O O Si Si O O Si Si O O Si O Si Si O Si Si Si Si Si O Si Si O Si O Si O O O O O Si O O O O O O Si O O O O O O O Si O O Si O O O O O Hf O O Hf O O O O O Hf Hf Hf O Hf O O O O Hf O O O Hf O O Hf Hf O O O O O O O Hf O O O Hf Hf Hf O O O O O O O O Hf O O O Hf Hf Hf O Hf O Hf O O Hf O O O O Hf Hf Hf O O O Ra Ra Ra O Ra O O Ra Ra O O O Ra O Ra", "tags": "0101110100101101000010010111110001110000000001010000111101111101111110002112122122111122222122111122112112122111211221212211211212222112112212211111111111111111", "positions_angstrom": [[8.918, 8.432, 8.273], [3.84, 10.104, 12.416], [9.775, 1.052, 7.039], [7.72, 9.907, 10.053], [7.946, 7.223, 10.356], [3.483, 1.923, 11.277], [4.837, 8.443, 7.871], [4.34, 4.108, 16.814], [6.283, 1.078, 8.487], [0.777, 1.049, 6.452], [8.033, 6.082, 11.51], [5.702, 6.305, 5.442], [0.885, 0.407, 10.916], [4.911, 6.53, 9.859], [7.134, 6.383, 6.315], [0.024, 9.784, 11.705], [3.78, 4.45, 5.188], [2.109, 9.531, 5.327], [1.842, 8.138, 6.168], [5.511, 2.351, 7.841], [8.723, 6.902, 12.735], [2.535, 3.349, 7.141], [4.111, 5.93, 5.838], [8.821, 3.38, 10.273], [6.579, 3.515, 7.618], [10.049, 8.701, 10.608], [0.497, 1.477, 9.776], [8.446, 5.632, 14.888], [9.493, 6.669, 14.183], [8.658, 8.581, 9.81], [4.159, 5.885, 7.462], [8.142, 3.76, 7.34], [2.794, 3.078, 8.71], [3.648, 8.962, 16.739], [2.992, 3.529, 11.452], [7.759, 5.591, 16.364], [8.94, 2.442, 6.74], [2.239, 0.499, 6.025], [9.228, 8.556, 6.682], [8.087, 7.658, 5.913], [5.133, 6.892, 8.305], [8.111, 5.044, 6.315], [3.501, 2.99, 5.877], [4.367, 2.756, 8.91], [4.866, 2.257, 6.367], [10.281, 2.729, 10.537], [2.849, 6.98, 5.519], [4.222, 4.579, 11.702], [3.508, 9.333, 8.2], [3.264, 0.193, 7.306], [6.653, 6.576, 7.857], [2.259, 8.384, 7.737], [6.531, 5.626, 11.787], [0.373, 5.904, 14.034], [2.018, 3.469, 12.711], [4.045, 0.38, 11.029], [0.204, 7.961, 6.225], [2.434, 4.042, 9.972], [7.739, 2.164, 10.448], [4.557, 7.18, 12.364], [5.694, 0.59, 10.981], [0.802, 9.168, 12.964], [8.663, 4.085, 8.851], [6.926, 0.83, 9.955], [3.613, 9.957, 9.728], [8.792, 4.639, 11.322], [4.985, 5.994, 11.404], [1.845, 1.803, 9.011], [2.422, 9.37, 15.737], [9.102, 10.183, 6.43], [2.8, 1.732, 5.094], [9.939, 0.973, 8.659], [10.292, 7.97, 24.479], [5.003, 5.471, 21.342], [4.919, 3.025, 20.307], [6.792, 2.722, 24.482], [1.547, 5.476, 21.266], [1.545, 4.015, 24.853], [3.292, 1.246, 23.092], [8.547, 10.196, 21.248], [10.29, 9.221, 22.896], [3.292, 2.72, 24.479], [9.721, 10.008, 14.34], [8.602, 0.956, 19.57], [10.04, 4.871, 19.017], [0.088, 9.087, 20.79], [8.542, 1.576, 24.906], [3.292, 6.497, 23.094], [6.793, 6.496, 23.093], [8.54, 9.265, 24.854], [8.542, 5.384, 23.381], [0.245, 3.344, 16.549], [10.293, 6.499, 23.09], [1.541, 1.574, 24.904], [3.418, 2.07, 21.026], [9.945, 7.436, 19.946], [3.354, 5.936, 18.943], [0.16, 4.006, 20.755], [3.292, 7.97, 24.481], [5.041, 1.574, 24.905], [1.652, 0.045, 21.25], [8.69, 1.367, 17.581], [10.291, 1.248, 23.093], [10.086, 2.384, 19.588], [10.15, 10.071, 19.131], [5.042, 6.824, 24.906], [4.857, 5.728, 17.578], [6.791, 9.22, 22.897], [10.291, 3.971, 22.899], [7.536, 2.706, 19.748], [6.48, 9.255, 20.778], [9.315, 3.291, 17.785], [6.793, 7.969, 24.48], [8.706, 6.43, 17.407], [7.273, 7.851, 19.708], [5.038, 4.015, 24.854], [8.538, 4.016, 24.856], [1.934, 8.085, 20.5], [6.792, 1.247, 23.094], [4.877, 0.169, 21.287], [8.544, 6.824, 24.906], [5.042, 0.134, 23.381], [6.804, 10.478, 19.236], [3.35, 1.01, 19.346], [3.292, 3.97, 22.896], [3.332, 6.502, 20.796], [6.506, 4.133, 20.708], [1.54, 0.135, 23.378], [6.499, 5.279, 19.009], [5.042, 5.385, 23.381], [5.041, 9.264, 24.854], [8.54, 0.136, 23.38], [6.791, 3.969, 22.898], [6.37, 6.389, 16.319], [8.424, 6.284, 19.473], [1.54, 9.265, 24.852], [4.675, 8.162, 20.562], [8.461, 5.09, 21.167], [3.292, 9.219, 22.896], [10.292, 2.72, 24.482], [3.284, 9.626, 20.254], [1.541, 5.385, 23.381], [1.54, 6.824, 24.906], [7.868, 10.287, 14.826], [9.611, 8.052, 15.015], [1.268, 0.927, 17.616], [2.88, 1.183, 14.158], [7.414, 9.013, 17.016], [3.874, 7.325, 16.572], [2.544, 7.315, 13.869], [1.803, 2.985, 20.629], [3.058, 9.139, 18.27], [5.556, 1.997, 17.801], [10.132, 3.333, 13.928], [7.719, 4.023, 16.759], [0.39, 0.936, 14.924], [4.946, 9.881, 16.433], [1.088, 6.826, 17.775], [9.224, 10.466, 12.419], [6.37, 9.112, 12.97]]}, "structure_after_r2SCAN": {"cell_angstrom": [10.5, 10.5, 30.0], "elements": "O O Si O O O O O O O Si O O O Si Si O O Si Si O O Si Si O O Si O Si Si O Si Si Si Si Si O Si Si O Si O Si O O O O O Si O O O O O O Si O O O O O O O Si O O Si O O O O O Hf O O Hf O O O O O Hf Hf Hf O Hf O O O O Hf O O O Hf O O Hf Hf O O O O O O O Hf O O O Hf Hf Hf O O O O O O O O Hf O O O Hf Hf Hf O Hf O Hf O O Hf O O O O Hf Hf Hf O O O Ra Ra Ra O Ra O O Ra Ra O O O Ra O Ra", "tags": "0101110100101101000010010111110001110000000001010000111101111101111110002112122122111122222122111122112112122111211221212211211212222112112212211111111111111111", "positions_angstrom": [[8.918, 8.432, 8.273], [3.798, 10.076, 12.397], [9.775, 1.052, 7.039], [7.659, 9.859, 10.027], [7.988, 7.199, 10.383], [3.399, 1.907, 11.258], [4.837, 8.443, 7.871], [3.321, 4.516, 16.844], [6.283, 1.078, 8.487], [0.777, 1.049, 6.452], [7.948, 6.112, 11.591], [5.702, 6.305, 5.442], [0.748, 0.478, 11.007], [4.909, 6.551, 9.862], [7.134, 6.383, 6.315], [-0.096, 9.802, 11.773], [3.78, 4.45, 5.188], [2.109, 9.531, 5.327], [1.842, 8.138, 6.168], [5.511, 2.351, 7.841], [8.746, 6.818, 12.814], [2.535, 3.349, 7.141], [4.111, 5.93, 5.838], [8.751, 3.378, 10.279], [6.579, 3.515, 7.618], [10.052, 8.742, 10.595], [0.458, 1.51, 9.81], [7.629, 6.037, 14.959], [9.049, 6.689, 14.456], [8.656, 8.571, 9.822], [4.159, 5.885, 7.462], [8.142, 3.76, 7.34], [2.794, 3.078, 8.71], [2.481, 9.237, 16.836], [2.976, 3.528, 11.449], [6.786, 6.006, 16.369], [8.94, 2.442, 6.74], [2.239, 0.499, 6.025], [9.228, 8.556, 6.682], [8.087, 7.658, 5.913], [5.133, 6.892, 8.305], [8.111, 5.044, 6.315], [3.501, 2.99, 5.877], [4.367, 2.756, 8.91], [4.866, 2.257, 6.367], [10.235, 2.792, 10.525], [2.849, 6.98, 5.519], [4.318, 4.463, 11.58], [3.508, 9.333, 8.2], [3.264, 0.193, 7.306], [6.653, 6.576, 7.857], [2.259, 8.384, 7.737], [6.403, 5.934, 11.942], [-0.145, 5.81, 14.698], [1.972, 3.593, 12.672], [3.996, 0.388, 11.047], [0.204, 7.961, 6.225], [2.428, 4.059, 9.945], [7.714, 2.127, 10.433], [4.142, 7.048, 12.355], [5.647, 0.589, 10.972], [0.694, 9.266, 13.053], [8.663, 4.085, 8.851], [6.886, 0.793, 9.967], [3.586, 9.963, 9.715], [8.547, 4.598, 11.348], [4.839, 5.993, 11.426], [1.807, 1.822, 9.022], [1.22, 9.443, 15.836], [9.102, 10.183, 6.43], [2.8, 1.732, 5.094], [9.939, 0.973, 8.659], [9.057, 8.206, 24.579], [3.785, 5.749, 21.454], [3.643, 3.343, 20.44], [5.557, 2.958, 24.582], [0.331, 5.722, 21.36], [0.31, 4.252, 24.954], [2.057, 1.483, 23.192], [7.322, 10.435, 21.352], [9.056, 9.458, 22.996], [2.057, 2.957, 24.58], [9.459, 9.989, 14.42], [7.367, 1.21, 19.672], [8.828, 5.129, 19.05], [-1.139, 9.346, 20.864], [7.307, 1.813, 25.006], [2.057, 6.734, 23.194], [5.558, 6.733, 23.194], [7.306, 9.502, 24.954], [7.308, 5.621, 23.481], [-0.884, 3.455, 16.647], [9.058, 6.736, 23.19], [0.306, 1.811, 25.004], [2.167, 2.336, 21.123], [8.718, 7.653, 20.185], [2.288, 6.208, 19.009], [-1.093, 4.292, 20.821], [2.057, 8.207, 24.581], [3.807, 1.811, 25.005], [0.435, 0.291, 21.359], [7.318, 1.669, 17.692], [9.057, 1.484, 23.193], [8.823, 2.656, 19.671], [8.907, 10.296, 19.198], [3.808, 7.061, 25.006], [3.864, 6.069, 17.675], [5.556, 9.457, 22.997], [9.056, 4.208, 22.999], [6.254, 2.853, 20.075], [5.269, 9.493, 20.839], [8.16, 3.526, 17.817], [5.558, 8.206, 24.581], [7.609, 6.895, 17.484], [6.038, 8.095, 19.738], [3.803, 4.252, 24.954], [7.304, 4.253, 24.956], [0.722, 8.342, 20.551], [5.557, 1.484, 23.194], [3.649, 0.412, 21.401], [7.31, 7.061, 25.006], [3.807, 0.371, 23.481], [5.568, 10.71, 19.32], [2.143, 1.278, 19.456], [2.057, 4.207, 22.996], [2.114, 6.748, 20.844], [5.294, 4.392, 20.83], [0.306, 0.372, 23.478], [5.369, 5.482, 19.1], [3.807, 5.622, 23.482], [3.806, 9.501, 24.954], [7.306, 0.372, 23.481], [5.557, 4.206, 22.998], [5.354, 6.722, 16.269], [7.251, 6.561, 19.52], [0.305, 9.502, 24.952], [3.456, 8.42, 20.667], [7.259, 5.349, 21.258], [2.057, 9.456, 22.997], [9.057, 2.957, 24.582], [2.071, 9.88, 20.347], [0.306, 5.622, 23.482], [0.306, 7.061, 25.006], [7.564, 10.191, 14.779], [9.282, 8.095, 15.175], [0.147, 1.178, 17.697], [2.419, 0.93, 14.127], [6.336, 9.443, 17.021], [2.91, 7.655, 16.695], [2.156, 7.105, 14.036], [0.541, 3.236, 20.743], [1.897, 9.409, 18.359], [4.338, 2.3, 17.969], [9.814, 3.408, 13.92], [6.697, 4.458, 16.812], [-0.152, 1.134, 14.918], [3.671, 10.287, 16.459], [0.01, 7.059, 17.74], [9.017, 10.338, 12.432], [6.198, 8.952, 12.839]]}, "run_times": ["melt and quench of 2 cells with the learned potential PET-MAD, 64 runs (160 atoms): 1,939 to 7,159 s each on 4 vCPUs (AMD EPYC, Intel Xeon).", "r²SCAN relaxation, 127 runs (160 atoms): 325 to 2,593 s each on 16 vCPUs (AMD EPYC, Intel Xeon).", "HSE06 single point, 4 runs (160 atoms): 514 to 801 s each on 16 vCPUs (AMD EPYC, Intel Xeon)."]}